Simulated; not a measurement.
{"formula": "AgGaO2", "space_group": "R-3m", "property": "Seebeck coefficient against doping and temperature", "of": {"carriers": "holes"}, "method": {"name": "Boltzmann equation at a constant relaxation time, on HSE06's bands with spin–orbit coupling, as our own script fitted them to its levels and r²SCAN's", "program": "The DFT code and BoltzTraP2 26.3.1", "known_error": "In our only tests with gaps over 1 eV in r²SCAN, on three oxides and TiCoSb, whose gaps reach 2.2 eV, it fell short of all 14 measured coefficients, typically by a third."}, "notes": ["BoltzTraP2 interpolated the bands from 527 k-points that symmetry leaves distinct, and misses further points near the edges by about 1 meV.", "Each mass is that of one parabolic band with as many holes and the same conductivity or Seebeck coefficient.", "The values without an axis are for grains of all orientations side by side.", "While one sign of carrier conducts, the coefficient depends on how the relaxation time changes with energy, and not on its length. The second set of values has scattering in proportion to the density of states, which in doped crystals missed measurements by more, nearly always falling short, and sometimes had the wrong sign.", "Doping only moves the Fermi level in the static crystal's bands, which is crude at 10²¹ per cm³. Phonon drag and polarons are left out, and whether the crystal can be so doped or so heated isn't calculated.", "The remaining notes are on the crystal's structure and ground state.", "r²SCAN puts Cu's and Ag's filled d levels too high, so such a compound's gap is typically 0.8 to 1.5 eV too narrow, and can close."], "caution": "Some of these results are doubtful; see the notes after them.", "structure": {"cell": {"a": 2.984, "c": 18.626}, "sites": [["Ag", "3a", 0, 0, 0], ["Ga", "3b", 0, 0, 0.5], ["O", "6c", 0, 0, 0.1128]], "relaxed_in": "r²SCAN", "starting_structure": "a calculated one from the Open Quantum Materials Database"}, "values": {"net_doping_per_cm3": [1e+18, 1e+19, 1e+20, 1e+21], "seebeck_coefficient_microvolt_per_K": {"300 K": [694, 496, 301, 126], "600 K": [777, 579, 381, 189], "900 K": [817, 618, 420, 224]}, "seebeck_coefficient_with_scattering_by_density_of_states_microvolt_per_K": {"300 K": [637, 440, 246, 93], "600 K": [744, 546, 350, 171], "900 K": [804, 606, 409, 221]}, "seebeck_coefficient_by_axis_microvolt_per_K": {"a": {"300 K": [694, 496, 300, 127], "600 K": [779, 581, 383, 192], "900 K": [822, 623, 425, 230]}, "c": {"300 K": [696, 497, 302, 126], "600 K": [772, 573, 376, 182], "900 K": [804, 606, 408, 210]}}, "conductivity_over_relaxation_time_1e18_per_ohm_m_s": {"300 K": [0.031, 0.31, 3.0, 27], "600 K": [0.026, 0.26, 2.6, 25], "900 K": [0.024, 0.24, 2.4, 23]}, "conductivity_over_relaxation_time_by_axis_1e18_per_ohm_m_s": {"a": {"300 K": [0.032, 0.32, 3.2, 28], "600 K": [0.028, 0.28, 2.8, 26], "900 K": [0.026, 0.26, 2.6, 25]}, "c": {"300 K": [0.028, 0.28, 2.7, 25], "600 K": [0.023, 0.23, 2.3, 22], "900 K": [0.021, 0.21, 2.0, 20]}}, "fermi_level_below_the_valence_band_top_eV": {"300 K": [-0.15, -0.09, -0.02, 0.06], "600 K": [-0.35, -0.23, -0.11, 0.03], "900 K": [-0.57, -0.39, -0.21, -0.01]}, "conductivity_mass_in_electron_masses": {"300 K": [0.92, 0.92, 0.93, 1.0], "600 K": [1.1, 1.1, 1.1, 1.1], "900 K": [1.2, 1.2, 1.2, 1.2]}, "seebeck_mass_in_electron_masses": {"300 K": [4.7, 4.7, 4.8, 4.8], "600 K": [4.5, 4.5, 4.5, 4.4], "900 K": [4.1, 4.1, 4.1, 3.9]}, "highest_power_factor_over_relaxation_time_1e10_W_per_m_K2_s": {"300 K": 44, "600 K": 89, "900 K": 120}, "doping_at_that_power_factor_per_cm3": {"300 K": 7e+20, "600 K": 1e+21, "900 K": 1e+21}, "seebeck_coefficient_at_that_power_factor_microvolt_per_K": {"300 K": 150, "600 K": 189, "900 K": 224}, "gap_of_these_bands_eV": 2.01}, "ground_state": {"method": "r²SCAN", "program": "dft", "energy_above_hull_meV_per_atom": 0, "magnetic_order": "none"}, "notes_on_the_results": {"notes": ["The bands are r²SCAN's, corrected by a fit to HSE06's own levels at 73 k-points. Near the edges the fit misses a point that is left out of it by about 1 meV, on average.", "The bands have a gap of 2.01 eV, against a gap of 1.09 eV in r²SCAN with spin–orbit coupling.", "Within 0.3 eV of their top, the valence bands have maxima at the zone-boundary point k = (0, 0.5, 1) (3 valleys). Here k is in the reciprocal axes of the conventional cell. Valleys with a barrier of under 15 meV between them count as one.", "The highest power factor is sought among the dopings of 10¹⁷ to 10²¹ per cm³ that give the coefficient the carriers' own sign, and leave the Fermi level within 0.5 eV of the gap. At 600 and 900 K it is still rising at one of those limits."]}, "run_times": {"this_property": ["r²SCAN+SOC single point with band energies, 2 runs (4 atoms, 256 k-points): 10 s (bands at 28 k-points) and 15 s (bands at 88 k-points) on 4 vCPUs (AMD EPYC).", "r²SCAN+SOC single point with band energies, 2 runs (4 atoms, 256 k-points): 10 s (bands at 224 k-points) and 13 s (bands at 257 k-points) on 16 vCPUs (AMD EPYC).", "Gaussian-process model of a hybrid's correction to the bands, 3 runs: 1 to 2 s each on 4 vCPUs (AMD EPYC), summing to 4 s.", "HSE06+SOC single point with band energies, 2 runs (4 atoms, 196 k-points, light settings): 5.5 min (bands at 20 k-points) and 8.1 min (bands at 25 k-points) on 16 vCPUs.", "BoltzTraP2, band interpolation and Boltzmann transport (4 atoms, 3 bands, 527 irreducible k-points): 8 s on 4 vCPUs (AMD EPYC).", "BoltzTraP2, band interpolation and search for valleys (4 atoms, 3 bands, 527 irreducible k-points): 8 s on 4 vCPUs (AMD EPYC).", "Together these used 3.8 vCPU-hours."]}}